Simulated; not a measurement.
{"formula": "(NH4)2ReBr6", "space_group": "Fm-3m", "property": "Bader charges", "method": {"name": "r²SCAN+rVV10, with Bader's analysis of the density", "program": "our DFT code", "known_error": "In our tests on over 100 crystals, our DFT code's and VASP's mean charges of an element differed by 0.01 e in the median, and by about 0.3 e at most, in perchlorates, where our DFT code's match a calculation with all the electrons."}, "notes": ["A Bader charge is not an oxidation state: in a salt it's usually smaller, and in an alloy it also counts how the atoms share the space.", "Our own script averages the atoms' charges, and gives any maximum of the density on a bond between two like atoms of a non-metal or metalloid to those atoms.", "The values leave out spin–orbit coupling.", "The remaining notes are on the crystal's structure and ground state.", "Without a U, the gap in r²SCAN+rVV10 of a compound with moments on an open d shell can be several times too narrow.", "The magnetic orders were compared without spin–orbit coupling, which is strong on Re, and can change which is lowest.", "r²SCAN+rVV10 can choose the wrong magnetic order, or give one to a crystal that really has none."], "caution": "The crystal's structure or ground state is in some doubt; see the notes after the results.", "values": {"mean_charges_e": {"N": -1.13, "H": 0.49, "Re": 1.49, "Br": -0.52}, "mean_basin_volumes_Å3": {"N": 15.4, "H": 3.1, "Re": 14.8, "Br": 34.2}}, "structure": {"cell": {"a": 10.329}, "sites": [["N", "8c", 0.25, 0.25, 0.25], ["H", "32f", 0.3074, 0.3074, 0.3074], ["Re", "4a", 0, 0, 0], ["Br", "24e", 0.2434, 0, 0]], "relaxed_in": "r²SCAN+rVV10", "starting_structure": "a measured one from the Crystallography Open Database"}, "ground_state": {"method": "r²SCAN+rVV10", "program": "our DFT code", "energy_above_hull_meV_per_atom": 0, "magnetic_order": "antiferromagnetic"}, "notes_on_the_results": {"notes": ["The remaining notes are on the crystal's structure and ground state.", "In its magnetic order, a distortion strains the crystal by up to 0.2%, which is averaged out in the structure that is given."]}, "run_times": {"this_property": ["Our DFT code, r²SCAN+rVV10 single point with Bader charges (34 atoms, 108 k-points, spin-polarised): 32 s on 16 vCPUs (AMD EPYC)."]}}